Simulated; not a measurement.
{"formula": "AgMnCl3", "space_group": "R-3", "property": "electric field gradients and quadrupole couplings", "method": {"name": "r²SCAN+U (U = 1.7 eV on Mn)", "program": "dft", "known_error": "In our tests on 74 crystals, none a known magnet or with a U, 83 quadrupole couplings lay typically 10% from the measured ones, but small ones can be far off, and in four salts with nearly degenerate d orbitals Fe's Mössbauer splittings were mostly 1.6 to 3 times too large."}, "notes": ["The gradients are for atoms at rest. Vzz is the tensor's principal value of largest size. A coupling is the size of eQVzz/h, for the isotope's tabulated quadrupole moment Q (Stone, IAEA, INDC(NDS)-0833, 2021).", "The gradients are those of the magnetic state, whose order, uneven filling of the orbitals or slight distortion can give a site a gradient or an asymmetry that the structure's symmetry forbids. Where it makes a site's atoms differ, the largest is given. An NQR line leaves out the hyperfine field of that order, which would split it.", "The remaining notes are on the crystal's structure and ground state.", "In our tests on five chlorides and bromides, the gap in r²SCAN with a U was up to 1.5 eV too narrow.", "r²SCAN+U can choose the wrong magnetic order, or give one to a crystal that really has none."], "values": {"sites": {"Ag": {"Vzz_1e21_V_per_m2": 2.33, "asymmetry": 0.0}, "Mn": {"Vzz_1e21_V_per_m2": 0.26, "asymmetry": 0.0, "isotope": "55Mn", "quadrupole_coupling_size_MHz": 2.08, "highest_NQR_line_MHz": 0.623}, "Cl": {"Vzz_1e21_V_per_m2": -6.21, "asymmetry": 0.35, "Vzz_axis": "at 89° to its shortest bond (to Mn)", "isotope": "35Cl", "quadrupole_coupling_size_MHz": 12.3, "highest_NQR_line_MHz": 6.26}}}, "structure": {"cell": {"a": 6.594, "c": 18.2}, "sites": [["Ag", "6c", 0, 0, 0.1384], ["Mn", "6c", 0, 0, 0.3392], ["Cl", "18f", 0.0094, 0.3709, 0.9204]], "relaxed_in": "r²SCAN+U (U = 1.7 eV on Mn)", "starting_structure": "a calculated one, made by putting other elements into a structure from the Materials Project or the Crystallography Open Database and relaxing it with the learned potential PET-OMat"}, "ground_state": {"method": "r²SCAN+U", "program": "dft", "energy_above_hull_meV_per_atom": 7, "magnetic_order": "antiferromagnetic"}, "notes_on_the_results": {"notes": ["By Löwdin's projections, Cl's p orbital along the axis of Vzz holds 1.94 electrons, and the two across it 1.85 each on average. These counts move charge from anions to cations, so they compare only between sites with like neighbours, and to about 0.03 electron. In our tests an imbalance of under 0.2 electron followed the gradient poorly."]}, "run_times": {"this_property": ["r²SCAN+U single point with electric field gradients (20 atoms, 98 k-points, spin-polarised): 20 s on 16 vCPUs (Intel Xeon).", "r²SCAN+U single point (20 atoms, 98 k-points, spin-polarised): 21 s on 16 vCPUs (AMD EPYC).", "Together these used 11 vCPU-minutes."]}}